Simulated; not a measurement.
{"material": "monolayer WSSe (Se side down) on Co(0001)", "family": "contacts to monolayer semiconductors", "design": {"channel": "Se-down-WSSe", "contact": "Co", "face": null}, "system": "monolayer WSSe (Se side down) on Co(0001)", "channel": "WSSe (Se side down)", "contact": "Co", "contact_structure": "hcp", "contact_face": "(0001)", "method": "One unstrained sheet on a slab of the contact, relaxed in r²SCAN+rVV10 by our DFT code, with 0.1 eV of Gaussian smearing, from a structure that the learned potential PET-MAD had chosen and relaxed. The free sheet's HSE06 band edges, with spin–orbit shifts from r²SCAN in VASP, are placed by the electrostatic potential at the sheet's innermost atoms. The values are the cells' weighted mean.", "check_against_measurements": {"summary": "Against published spectra of 18 monolayers on clean conductors (such as those of Bruix et al.), hole barriers were 0.20 eV off (root mean square, and 0.64 at worst), and the change from one channel to another 0.13 eV off, while three monolayer transistors' electron barriers (Xing et al. and Liu et al.) were 0.16 to 0.63 eV under the calculated ones. The change from one contact to another is much less sure: in those spectra it was 0.23 eV off, no better than predicting no change (0.20), and in devices, mostly of thicker flakes that were calculated as one sheet, it was 0.34 eV off against 0.42, a gain that rests on one laboratory's series, with only 5 of 14 large calculated changes measured at half their size or more. One more measured contact gave no result, as its relaxation didn't settle. A later comparison, with one spectrum each of MoSSe, WSSe, PtTe₂, phosphorene, arsenene and PbI₂ (such as that of Sakano et al.), was worse: their hole barriers were 0.38 eV off (0.73 for phosphorene), and a change of channel 0.41 eV, against 0.73 for predicting none. Beyond those, only the dichalcogenides of Mo and W, PtSe₂, InSe and GaSe were compared. The other properties, the metallic compounds and most of the other contacts weren't.", "properties": {"electron barrier": {"bar": "missed, with an error of 0.23 eV in a change of contact in spectra, against 0.20 for predicting no change, though it met the bar in devices and, over all the spectra, for a change of channel", "least_change_taken_as_resolved": "0.45 eV"}, "hole barrier": {"bar": "missed, with an error of 0.23 eV in a change of contact in spectra, against 0.20 for predicting no change, though it met the bar in devices and, over all the spectra, for a change of channel", "least_change_taken_as_resolved": "0.45 eV"}}, "failed": {"a barrier's change between two contacts, against spectra": "an error in a change of 0.23 eV, against a bar of 0.40 and 0.20 for predicting no change, though it beat that against devices"}}, "limits": "This is an ideal, clean and static contact to an undoped sheet, unlike a metal that is evaporated straight onto one. The free sheet's edges are moved rigidly, which leaves out the contact's screening of the gap and the mixing of their states. Barriers read from transistors can be far lower. Only pure Fe, Co and Ni have spin, and no charge density wave is looked for, though a contact's free top layer can relax into one. The sheet can shift one thin slab's work function by up to about 0.3 eV.", "notes": ["its edges are moved with the potential at its middle, so once carriers enter a band that lies on one side, the barriers can be off by about 0.3 eV"], "caution": "Some of these results are doubtful; see the notes after them.", "definitions": "The electron barrier is the sheet's conduction edge less the Fermi level, and the hole barrier the Fermi level less its valence edge. The spacing is between the two facing planes of atoms. The work of separation parts the two without letting either relax.", "free_sheet": {"structure": "Janus 2H", "lattice_A": [3.233, 3.233], "ionisation_energy_eV": 5.216, "electron_affinity_eV": 3.286}, "values": {"electron_barrier_eV": 0.881, "hole_barrier_eV": 1.049, "work_function_of_slab_underside_eV": 5.138, "vacuum_level_change_on_adding_sheet_eV": -0.271, "rigid_work_of_separation_J_per_m2": 0.955, "spacing_between_outer_planes_A": 2.469}, "cells": [{"contact_thickness": "5 planes", "contact_strains": [-0.008, -0.008], "area_A2": 36.21, "weight": 0.5, "values": {"electron_barrier_eV": 0.889, "hole_barrier_eV": 1.041, "work_function_of_slab_underside_eV": 5.135, "vacuum_level_change_on_adding_sheet_eV": -0.259, "rigid_work_of_separation_J_per_m2": 0.945, "spacing_between_outer_planes_A": 2.47}, "largest_force_eV_per_A": 0.022, "structure_from_learned_potential": {"cell_A": [[6.466, 0.0, 0.0], [-3.233, 5.6, 0.0], [0.0, 0.0, 27.204]], "symbols": ["W", "S", "Se", "W", "S", "Se", "W", "S", "Se", "W", "S", "Se", "Co", "Co", "Co", "Co", "Co", "Co", "Co", "Co", "Co", "Co", "Co", "Co", "Co", "Co", "Co", "Co", "Co", "Co", "Co", "Co", "Co", "Co", "Co", "Co", "Co", "Co", "Co", "Co", "Co", "Co", "Co", "Co", "Co", "Co", "Co"], "positions_A": [[1.127, 2.252, 18.664], [1.174, 4.122, 20.204], [1.155, 4.153, 16.977], [-0.463, 5.05, 18.705], [-0.478, 6.931, 20.204], [-0.494, 6.9, 16.979], [4.399, 2.224, 18.663], [4.382, 4.096, 20.204], [4.416, 4.098, 16.978], [2.786, 5.072, 18.664], [2.771, 6.917, 20.2], [2.772, 6.917, 16.847], [-0.001, 0.019, 14.683], [2.335, 0.821, 14.742], [0.446, 2.388, 14.681], [-1.417, 4.009, 14.741], [4.638, 1.59, 14.681], [2.772, 3.198, 14.663], [0.932, 4.765, 14.741], [-0.462, 1.333, 12.805], [1.847, 2.133, 12.805], [0.0, 3.733, 12.805], [-1.847, 5.333, 12.805], [4.157, 2.933, 12.805], [2.309, 4.533, 12.805], [3.695, 0.533, 12.805], [0.0, 0.0, 10.848], [2.309, 0.8, 10.848], [0.462, 2.4, 10.848], [-1.386, 4.0, 10.848], [4.619, 1.6, 10.848], [2.771, 3.2, 10.848], [0.924, 4.8, 10.848], [-0.462, 1.333, 8.895], [1.847, 2.133, 8.895], [0.0, 3.733, 8.895], [-1.847, 5.333, 8.895], [4.157, 2.933, 8.895], [2.309, 4.533, 8.895], [3.695, 0.533, 8.895], [0.0, 0.0, 7.0], [2.309, 0.8, 7.0], [0.462, 2.4, 7.0], [-1.386, 4.0, 7.0], [4.619, 1.6, 7.0], [2.771, 3.2, 7.0], [0.924, 4.8, 7.0]]}, "structure_after_dft": {"cell_A": [[6.466, 0.0, 0.0], [-3.233, 5.6, 0.0], [0.0, 0.0, 27.204]], "symbols": ["W", "S", "Se", "W", "S", "Se", "W", "S", "Se", "W", "S", "Se", "Co", "Co", "Co", "Co", "Co", "Co", "Co", "Co", "Co", "Co", "Co", "Co", "Co", "Co", "Co", "Co", "Co", "Co", "Co", "Co", "Co", "Co", "Co", "Co", "Co", "Co", "Co", "Co", "Co", "Co", "Co", "Co", "Co", "Co", "Co"], "positions_A": [[1.15, 2.268, 18.941], [1.174, 4.128, 20.478], [1.156, 4.16, 17.234], [-0.458, 5.057, 18.971], [-0.47, 6.934, 20.477], [-0.488, 6.902, 17.234], [4.387, 2.243, 18.94], [4.389, 4.107, 20.477], [4.425, 4.108, 17.234], [2.79, 5.059, 18.941], [2.776, 6.923, 20.469], [2.776, 6.922, 17.218], [0.016, 0.028, 14.72], [2.343, 0.836, 14.82], [0.431, 2.401, 14.719], [-1.434, 4.009, 14.82], [4.634, 1.572, 14.718], [2.771, 3.2, 14.704], [0.94, 4.752, 14.819], [-0.462, 1.333, 12.804], [1.847, 2.133, 12.804], [0.0, 3.733, 12.804], [-1.847, 5.333, 12.804], [4.157, 2.933, 12.804], [2.309, 4.533, 12.804], [3.695, 0.533, 12.804], [0.0, 0.0, 10.77], [2.309, 0.8, 10.77], [0.462, 2.4, 10.77], [-1.386, 4.0, 10.77], [4.619, 1.6, 10.77], [2.771, 3.2, 10.77], [0.924, 4.8, 10.77], [-0.462, 1.333, 8.731], [1.847, 2.133, 8.731], [0.0, 3.733, 8.731], [-1.847, 5.333, 8.731], [4.157, 2.933, 8.731], [2.309, 4.533, 8.731], [3.695, 0.533, 8.731], [0.0, 0.0, 6.781], [2.309, 0.8, 6.781], [0.462, 2.4, 6.781], [-1.386, 4.0, 6.781], [4.619, 1.6, 6.781], [2.771, 3.2, 6.781], [0.924, 4.8, 6.781]]}}, {"contact_thickness": "6 planes", "contact_strains": [-0.008, -0.008], "area_A2": 36.21, "weight": 0.5, "values": {"electron_barrier_eV": 0.872, "hole_barrier_eV": 1.058, "work_function_of_slab_underside_eV": 5.14, "vacuum_level_change_on_adding_sheet_eV": -0.283, "rigid_work_of_separation_J_per_m2": 0.965, "spacing_between_outer_planes_A": 2.468}, "largest_force_eV_per_A": 0.021, "structure_from_learned_potential": {"cell_A": [[6.466, 0.0, 0.0], [-3.233, 5.6, 0.0], [0.0, 0.0, 29.15]], "symbols": ["W", "S", "Se", "W", "S", "Se", "W", "S", "Se", "W", "S", "Se", "Co", "Co", "Co", "Co", "Co", "Co", "Co", "Co", "Co", "Co", "Co", "Co", "Co", "Co", "Co", "Co", "Co", "Co", "Co", "Co", "Co", "Co", "Co", "Co", "Co", "Co", "Co", "Co", "Co", "Co", "Co", "Co", "Co", "Co", "Co", "Co", "Co", "Co", "Co", "Co", "Co", "Co"], "positions_A": [[0.664, -0.147, 20.609], [0.712, 1.722, 22.15], [0.693, 1.754, 18.923], [-0.925, 2.651, 20.651], [-0.94, 4.532, 22.15], [-0.957, 4.5, 18.925], [3.936, -0.175, 20.609], [3.919, 1.696, 22.149], [3.953, 1.699, 18.923], [2.323, 2.673, 20.61], [2.308, 4.518, 22.146], [2.309, 4.518, 18.792], [-0.016, -0.012, 16.627], [2.31, 0.799, 16.609], [0.47, 2.365, 16.687], [-1.36, 4.021, 16.687], [4.587, 1.609, 16.687], [2.771, 3.219, 16.629], [0.943, 4.79, 16.628], [-0.462, 1.333, 14.751], [1.847, 2.133, 14.751], [0.0, 3.733, 14.751], [-1.847, 5.333, 14.751], [4.157, 2.933, 14.751], [2.309, 4.533, 14.751], [3.695, 0.533, 14.751], [0.0, 0.0, 12.794], [2.309, 0.8, 12.794], [0.462, 2.4, 12.794], [-1.386, 4.0, 12.794], [4.619, 1.6, 12.794], [2.771, 3.2, 12.794], [0.924, 4.8, 12.794], [-0.462, 1.333, 10.85], [1.847, 2.133, 10.85], [0.0, 3.733, 10.85], [-1.847, 5.333, 10.85], [4.157, 2.933, 10.85], [2.309, 4.533, 10.85], [3.695, 0.533, 10.85], [0.0, 0.0, 8.895], [2.309, 0.8, 8.895], [0.462, 2.4, 8.895], [-1.386, 4.0, 8.895], [4.619, 1.6, 8.895], [2.771, 3.2, 8.895], [0.924, 4.8, 8.895], [-0.462, 1.333, 7.0], [1.847, 2.133, 7.0], [0.0, 3.733, 7.0], [-1.847, 5.333, 7.0], [4.157, 2.933, 7.0], [2.309, 4.533, 7.0], [3.695, 0.533, 7.0]]}, "structure_after_dft": {"cell_A": [[6.466, 0.0, 0.0], [-3.233, 5.6, 0.0], [0.0, 0.0, 29.15]], "symbols": ["W", "S", "Se", "W", "S", "Se", "W", "S", "Se", "W", "S", "Se", "Co", "Co", "Co", "Co", "Co", "Co", "Co", "Co", "Co", "Co", "Co", "Co", "Co", "Co", "Co", "Co", "Co", "Co", "Co", "Co", "Co", "Co", "Co", "Co", "Co", "Co", "Co", "Co", "Co", "Co", "Co", "Co", "Co", "Co", "Co", "Co", "Co", "Co", "Co", "Co", "Co", "Co"], "positions_A": [[0.686, -0.132, 20.924], [0.711, 1.729, 22.461], [0.692, 1.761, 19.217], [-0.921, 2.657, 20.954], [-0.933, 4.535, 22.461], [-0.952, 4.503, 19.217], [3.923, -0.157, 20.924], [3.925, 1.708, 22.461], [3.962, 1.708, 19.218], [2.326, 2.66, 20.924], [2.312, 4.524, 22.452], [2.312, 4.523, 19.202], [-0.03, -0.001, 16.708], [2.309, 0.8, 16.695], [0.477, 2.356, 16.799], [-1.355, 4.034, 16.8], [4.573, 1.608, 16.8], [2.786, 3.228, 16.709], [0.94, 4.773, 16.708], [-0.462, 1.333, 14.809], [1.847, 2.133, 14.809], [0.0, 3.733, 14.809], [-1.847, 5.333, 14.809], [4.157, 2.933, 14.809], [2.309, 4.533, 14.809], [3.695, 0.533, 14.809], [0.0, 0.0, 12.731], [2.309, 0.8, 12.731], [0.462, 2.4, 12.731], [-1.386, 4.0, 12.731], [4.619, 1.6, 12.731], [2.771, 3.2, 12.731], [0.924, 4.8, 12.731], [-0.462, 1.333, 10.763], [1.847, 2.133, 10.763], [0.0, 3.733, 10.763], [-1.847, 5.333, 10.763], [4.157, 2.933, 10.763], [2.309, 4.533, 10.763], [3.695, 0.533, 10.763], [0.0, 0.0, 8.687], [2.309, 0.8, 8.687], [0.462, 2.4, 8.687], [-1.386, 4.0, 8.687], [4.619, 1.6, 8.687], [2.771, 3.2, 8.687], [0.924, 4.8, 8.687], [-0.462, 1.333, 6.754], [1.847, 2.133, 6.754], [0.0, 3.733, 6.754], [-1.847, 5.333, 6.754], [4.157, 2.933, 6.754], [2.309, 4.533, 6.754], [3.695, 0.533, 6.754]]}}], "notes_on_the_results": {"notes": ["the sheet is polar, so its ionisation energy and affinity are those of the side that faces the contact; on the free sheet's far side the vacuum level differs from that side's by +0.71 eV, in r²SCAN", "some of the sheet's atoms lie about a bond's length from the contact's, so mixed states may lie in its gap"]}, "run_times": ["starting structure from the learned potential PET-MAD, 2 runs (47 to 54 atoms): 40 to 42 s each on 16 vCPUs (AMD EPYC).", "r²SCAN+rVV10 relaxation in our DFT code (47 atoms): 1,130 s on 16 vCPUs (AMD EPYC).", "r²SCAN+rVV10 single point in our DFT code, 2 runs (47 to 54 atoms): 411 to 452 s each on 60 vCPUs (AMD EPYC).", "r²SCAN+rVV10 single points on the whole and its two parts in our DFT code (47 atoms): 609 s on 16 vCPUs (AMD EPYC).", "r²SCAN+rVV10 relaxation in our DFT code (54 atoms): 541 s on 60 vCPUs (AMD EPYC).", "r²SCAN+rVV10 single points on the whole and its two parts in our DFT code (54 atoms): 264 s on 60 vCPUs (AMD EPYC)."]}